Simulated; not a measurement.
{"formula": "IrCu4Zn", "space_group": "Cmmm", "property": "optical response and colour of a metal", "method": {"name": "r²SCAN", "program": "dft", "known_error": "In our tests on 21 metals, its reflectance near 633 nm missed the measured one by 4 percentage points in the median, but by 19 to 28 in copper, TiN and AuAl₂, and in an earlier test by 38 in VN."}, "notes": ["The spectrum is that of independent particles, without local fields or spin–orbit coupling. The free electrons' damping isn't calculated, but taken as 0.1 eV. The transitions between bands are smeared by 0.1 eV, and their lifetimes, which would smooth peaks and dips, are left out.", "A reflectance is a flat surface's at normal incidence, and the colour is that of its mirror reflection in daylight. They and ε are means over polarisations. The film is free-standing and has that mean ε, and the sunlight is AM1.5G. The sphere is far smaller than the wavelength, and a value for a range is a mean over photon energy.", "r²SCAN puts the filled d bands of Cu too high, so any transitions from them begin too low, in a true metal by some tenths of an eV.", "The lowest plasmon is taken as the first energy at which ε₁ rises through zero with an ε₂ under 2, or under 5 if that zero is sharp."], "structure": {"cell": {"a": 3.698, "b": 10.914, "c": 3.646}, "sites": [["Ir", "2a", 0, 0, 0], ["Cu", "4i", 0, 0.328, 0], ["Cu", "4j", 0, 0.1704, 0.5], ["Zn", "2c", 0.5, 0, 0.5]], "relaxed_in": "r²SCAN", "starting_structure": "a calculated one from the Alexandria database"}, "values": {"unscreened_plasma_energy_of_free_electrons_eV": 5.31, "least_unscreened_plasma_energy_over_polarisations_eV": 4.99, "polarisation_of_plasmon_and_onset": "none, as they are those of the mean ε", "lowest_plasmon_eV": null, "interband_onset_eV": null, "reflectance_percent": {"450 nm": 59, "550 nm": 62, "633 nm": 61, "650 nm": 61}, "permittivity_at_633_nm": {"ε1": -4.5, "ε2": 26}, "interband_ε2": {"0.5 eV": 51, "0.75 eV": 36, "1 eV": 32, "1.25 eV": 30, "1.5 eV": 26, "2 eV": 25, "3 eV": 12, "5 eV": 6.3}, "plasmonic_quality_−ε1/ε2_at_633_nm": 0.18, "colour_CIELAB": {"L*": 83, "a*": -1, "b*": 3, "C*": 3}, "sunlight_absorbed_by_an_opaque_piece_percent": 36, "daylight_through_a_10_nm_film_percent": 20, "width_of_hyperbolic_range_eV": 0.0, "absorption_of_a_small_sphere_in_water_um2_per_um3": {"400 to 700 nm": 16, "700 to 1350 nm": 4.8}, "mean_interband_ε2_from_800_to_2500_nm": 34}, "ground_state": {"method": "r²SCAN", "program": "dft", "energy_above_hull_meV_per_atom": 44, "magnetic_order": "none"}, "notes_on_the_results": {"notes": ["The free electrons' plasma energy is 5.31 eV (5.5 along a, 5.0 along b and 5.5 along c). The mean ε₁ first rises through zero at 4.78 eV, but with an ε₂ of 6.2 that is too damped to count as a plasmon. The mean ε has no plasmon up to 24 eV.", "Up to 8 eV, the mean ε₂ of the transitions between bands has a local peak of 7.8 at 5.5 eV. It is already over 1 at 0.3 eV, the lowest energy that is looked at, so no onset is given.", "At 633 nm, depending on the polarisation, it reflects 60% along a, 62% along b and 62% along c, a contrast of 2 points.", "The absorption of a small sphere of it in water has no strong, clear peak between 0.5 and 5 eV, but rises to 63 μm² per μm³ by 5 eV. The sphere's plasmon needs ε₁ near −3.5 and a small ε₂.", "From 4.62 eV to 5.50 eV, ε₁ is negative for one polarisation and positive for another, and that is the widest of several such stretches. But to count as hyperbolic it has to be larger in size than ε₂ in both, and no such range is 0.05 eV wide. Within that stretch it comes nearest at 5.08 eV, where ε is −0.65 + 6.7i along a, 0.67 + 5.5i along b and 0.73 + 6.4i along c."]}, "run_times": {"this_property": ["r²SCAN single point with independent-particle optics (6 atoms, 768 k-points, 84 bands, k·p interpolation between the k-points): 83 s on 4 vCPUs (AMD EPYC)."]}}